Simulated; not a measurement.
{"formula": "Pb2ReF8", "space_group": "P-1", "property": "Bader charges", "method": {"name": "r²SCAN+rVV10, with Bader's analysis of the density", "program": "our DFT code", "known_error": "In our tests on over 100 crystals, our DFT code's and VASP's mean charges of an element differed by 0.01 e in the median, and by about 0.3 e at most, in perchlorates, where our DFT code's match a calculation with all the electrons."}, "notes": ["Sites are numbered by element in the order of the structure's list, and are given only where an element's atoms differ by 0.05 e or more.", "A Bader charge is not an oxidation state: in a salt it's usually smaller, and in an alloy it also counts how the atoms share the space.", "Our own script averages the atoms' charges, and gives any maximum of the density on a bond between two like atoms of a non-metal or metalloid to those atoms.", "The values leave out spin–orbit coupling.", "The remaining notes are on the crystal's structure and ground state.", "Without a U, the gap in r²SCAN+rVV10 of a compound with moments on an open d shell can be several times too narrow.", "With spin–orbit coupling a gap in r²SCAN+rVV10 is usually too narrow, so it needn't be nearer the real one than the gap without.", "The magnetic orders were compared without spin–orbit coupling, which is strong on Re, and can change which is lowest.", "r²SCAN+rVV10 can choose the wrong magnetic order, or give one to a crystal that really has none."], "caution": "The crystal's structure or ground state is in some doubt; see the notes after the results.", "structure": {"cell": {"a": 4.697, "b": 5.022, "c": 7.258, "alpha": 108.32, "beta": 104.5, "gamma": 94.92}, "sites": [["Pb", "2i", 0.3213, 0.3367, 0.6573], ["Re", "1a", 0, 0, 0], ["F", "2i", 0.2359, -0.004, 0.2634], ["F", "2i", 0.2591, 0.8107, 0.8491], ["F", "2i", 0.2454, 0.6075, 0.4515], ["F", "2i", 0.2379, 0.366, 0.0391]], "relaxed_in": "r²SCAN+rVV10", "starting_structure": "a calculated one from the Alexandria database"}, "values": {"mean_charges_e": {"Pb": 1.63, "Re": 2.55, "F": -0.73}, "charges_of_unlike_sites_e": {"F1": -0.72, "F2": -0.7, "F3": -0.77, "F4": -0.71}, "mean_basin_volumes_Å3": {"Pb": 20.8, "Re": 11.3, "F": 12.7}}, "ground_state": {"method": "r²SCAN+rVV10", "program": "our DFT code", "energy_above_hull_meV_per_atom": 0, "magnetic_order": "antiferromagnetic"}, "notes_on_the_results": {"notes": ["The remaining notes are on the crystal's structure and ground state.", "The crystal's relaxation moved far from the starting structure."]}, "run_times": {"this_property": ["Our DFT code, r²SCAN+rVV10 single point with Bader charges (22 atoms, 144 k-points, spin-polarised): 28 s on 16 vCPUs (AMD EPYC)."]}}